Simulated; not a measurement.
{"formula": "C16H6F10N2", "space_group": "P-1", "property": "Bader charges", "method": {"name": "r²SCAN+rVV10, with Bader's analysis of the density", "program": "our DFT code", "known_error": "In our tests on over 100 crystals, our DFT code's and VASP's mean charges of an element differed by 0.01 e in the median, and by about 0.3 e at most, in perchlorates, where our DFT code's match a calculation with all the electrons."}, "notes": ["Sites are numbered by element in the order of the structure's list, and are given only where an element's atoms differ by 0.05 e or more.", "A Bader charge is not an oxidation state: in a salt it's usually smaller, and in an alloy it also counts how the atoms share the space.", "Our own script averages the atoms' charges, and gives any maximum of the density on a bond between two like atoms of a non-metal or metalloid to those atoms.", "The remaining notes are on the crystal's structure and ground state.", "In a crystal of molecules, the gap in r²SCAN+rVV10 was typically 35 to 45% narrower than by G₀W₀ in our tests."], "structure": {"cell": {"a": 6.114, "b": 7.449, "c": 8.252, "alpha": 91.69, "beta": 107.78, "gamma": 98.97}, "sites": [["C", "2i", 0.0033, 0.4321, 0.0651], ["C", "2i", 0.1966, 0.8312, 0.8623], ["C", "2i", 0.2095, 0.4574, 0.2219], ["C", "2i", 0.2053, 0.7945, 0.6973], ["C", "2i", 0.2418, 0.015, 0.9227], ["C", "2i", 0.2524, 0.9332, 0.5977], ["C", "2i", 0.2827, 0.1545, 0.8234], ["C", "2i", 0.2894, 0.1137, 0.6603], ["H", "2i", 0.2154, 0.3345, 0.2896], ["H", "2i", 0.2025, 0.5701, 0.307], ["H", "2i", 0.3689, 0.4938, 0.1886], ["N", "2i", 0.1714, 0.6994, 0.9735], ["F", "2i", 0.1743, 0.6222, 0.6335], ["F", "2i", 0.2415, 0.0584, 0.0808], ["F", "2i", 0.2583, 0.8938, 0.4403], ["F", "2i", 0.3131, 0.3277, 0.8831], ["F", "2i", 0.3273, 0.2476, 0.5637]], "relaxed_in": "r²SCAN+rVV10", "starting_structure": "a measured one from the Crystallography Open Database"}, "values": {"mean_charges_e": {"C": 0.55, "H": 0.07, "N": -1.25, "F": -0.67}, "charges_of_unlike_sites_e": {"C1": 0.75, "C2": 0.53, "C3": -0.02, "C4": 0.61, "C5": 0.6, "C6": 0.63, "C7": 0.65, "C8": 0.65}, "mean_basin_volumes_Å3": {"C": 8.0, "H": 6.1, "N": 15.0, "F": 15.2}}, "ground_state": {"method": "r²SCAN+rVV10", "program": "our DFT code", "energy_above_hull_meV_per_atom": 363, "magnetic_order": "none"}, "notes_on_the_results": {"notes": ["The remaining notes are on the crystal's structure and ground state.", "Its volume ends 6% smaller than in the measured structure from which it began. The calculation leaves out thermal and zero-point expansion."]}, "run_times": {"this_property": ["Our DFT code, r²SCAN+rVV10 single point with Bader charges (34 atoms, 120 k-points): 24 s on 16 vCPUs (AMD EPYC)."]}}